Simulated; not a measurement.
{"formula": "U3Fe4Ge4", "space_group": "Immm", "property": "Bader charges", "method": {"name": "r²SCAN, with Bader's analysis of the density", "program": "our DFT code", "known_error": "In our tests on over 100 crystals, our DFT code's and VASP's mean charges of an element differed by 0.01 e in the median, and by about 0.3 e at most, in perchlorates, where our DFT code's match a calculation with all the electrons."}, "notes": ["Sites are numbered by element in the order of the structure's list, and are given only where an element's atoms differ by 0.05 e or more.", "A Bader charge is not an oxidation state: in a salt it's usually smaller, and in an alloy it also counts how the atoms share the space.", "Our own script averages the atoms' charges, and gives any maximum of the density on a bond between two like atoms of a non-metal or metalloid to those atoms.", "Electrons between the atoms, as in an electride, count as an atom's unless the density has a maximum there.", "The values leave out spin–orbit coupling.", "The remaining notes are on the crystal's structure and ground state.", "r²SCAN puts the magnetic metals Cr, Fe and Co too low in energy beside many of their compounds, so one that has been made can seem unstable, most of all where that element is among its competing phases.", "A partly filled 5f shell has several states in r²SCAN, and a calculation can end in one that is up to 0.1 eV per atom above the lowest, with another gap and another ranking of the magnetic orders. In our tests, r²SCAN's volumes for metals with moments on uranium ran from 4% too small to 7% too large.", "DFT can miss strong correlation in the 5f bands of uranium, so the real states at the Fermi level may be quite different.", "r²SCAN can give a metal moments that are too large, or that the real one lacks, and can choose the wrong order."], "caution": "The crystal's structure or ground state is in some doubt; see the notes after the results.", "structure": {"cell": {"a": 4.266, "b": 6.52, "c": 13.974}, "sites": [["U", "2a", 0, 0, 0], ["U", "4j", 0.5, 0, 0.3643], ["Fe", "8l", 0, 0.3129, 0.3294], ["Ge", "4h", 0, 0.192, 0.5], ["Ge", "4i", 0, 0, 0.2146]], "relaxed_in": "r²SCAN", "starting_structure": "a calculated one from the Materials Project"}, "values": {"mean_charges_e": {"U": 1.31, "Fe": -0.01, "Ge": -0.97}, "charges_of_unlike_sites_e": {"U1": 1.43, "U2": 1.25, "Ge1": -1.04, "Ge2": -0.91}, "mean_basin_volumes_Å3": {"U": 21.0, "Fe": 13.5, "Ge": 19.3}}, "ground_state": {"method": "r²SCAN", "program": "our DFT code", "energy_above_hull_meV_per_atom": 8, "magnetic_order": "ferrimagnetic"}, "notes_on_the_results": {"notes": ["The remaining notes are on the crystal's structure and ground state.", "The ground state's moments on uranium are the spins alone, without the orbital moments that spin–orbit coupling brings. The real moments on uranium, and their order, may be quite different, and in many such metals they vanish."]}, "run_times": {"this_property": ["Our DFT code, r²SCAN single point with Bader charges (11 atoms, 480 k-points, spin-polarised): 81 s on 16 vCPUs (AMD EPYC)."]}}